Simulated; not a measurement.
{"material": "monolayer SnSe on Nb(110)", "family": "contacts to monolayer semiconductors", "design": {"channel": "SnSe", "contact": "Nb", "face": null}, "system": "monolayer SnSe on Nb(110)", "channel": "SnSe", "contact": "Nb", "contact_structure": "bcc", "contact_face": "(110)", "method": "One unstrained sheet on a slab of the contact, relaxed in r²SCAN+rVV10 by our DFT code, with 0.1 eV of Gaussian smearing, from a structure that the learned potential PET-MAD had chosen and relaxed. The free sheet's HSE06 band edges, with spin–orbit shifts from r²SCAN in VASP, are placed by the electrostatic potential at the sheet's innermost atoms. The values are the cells' weighted mean.", "check_against_measurements": {"summary": "Against published spectra of 18 monolayers on clean conductors (such as those of Bruix et al.), hole barriers were 0.20 eV off (root mean square, and 0.64 at worst), and the change from one channel to another 0.13 eV off, while three monolayer transistors' electron barriers (Xing et al. and Liu et al.) were 0.16 to 0.63 eV under the calculated ones. The change from one contact to another is much less sure: in those spectra it was 0.23 eV off, no better than predicting no change (0.20), and in devices, mostly of thicker flakes that were calculated as one sheet, it was 0.34 eV off against 0.42, a gain that rests on one laboratory's series, with only 5 of 14 large calculated changes measured at half their size or more. One more measured contact gave no result, as its relaxation didn't settle. A later comparison, with one spectrum each of MoSSe, WSSe, PtTe₂, phosphorene, arsenene and PbI₂ (such as that of Sakano et al.), was worse: their hole barriers were 0.38 eV off (0.73 for phosphorene), and a change of channel 0.41 eV, against 0.73 for predicting none. Beyond those, only the dichalcogenides of Mo and W, PtSe₂, InSe and GaSe were compared. The other properties, the metallic compounds and most of the other contacts weren't.", "properties": {"electron barrier": {"bar": "missed, with an error of 0.23 eV in a change of contact in spectra, against 0.20 for predicting no change, though it met the bar in devices and, over all the spectra, for a change of channel", "least_change_taken_as_resolved": "0.45 eV"}, "hole barrier": {"bar": "missed, with an error of 0.23 eV in a change of contact in spectra, against 0.20 for predicting no change, though it met the bar in devices and, over all the spectra, for a change of channel", "least_change_taken_as_resolved": "0.45 eV"}}, "failed": {"a barrier's change between two contacts, against spectra": "an error in a change of 0.23 eV, against a bar of 0.40 and 0.20 for predicting no change, though it beat that against devices"}}, "limits": "This is an ideal, clean and static contact to an undoped sheet, unlike a metal that is evaporated straight onto one. The free sheet's edges are moved rigidly, which leaves out the contact's screening of the gap and the mixing of their states. Barriers read from transistors can be far lower. Only pure Fe, Co and Ni have spin, and no charge density wave is looked for, though a contact's free top layer can relax into one. The sheet can shift one thin slab's work function by up to about 0.3 eV.", "caution": "Some of these results are doubtful; see the notes after them.", "definitions": "The electron barrier is the sheet's conduction edge less the Fermi level, and the hole barrier the Fermi level less its valence edge. The spacing is between the two facing planes of atoms. The work of separation parts the two without letting either relax.", "free_sheet": {"structure": "puckered", "lattice_A": [4.163, 4.5], "ionisation_energy_eV": 4.752, "electron_affinity_eV": 3.206}, "values": {"electron_barrier_eV": 0.792, "hole_barrier_eV": 0.753, "work_function_of_slab_underside_eV": 4.622, "vacuum_level_change_on_adding_sheet_eV": -0.098, "rigid_work_of_separation_J_per_m2": 4.024, "spacing_between_outer_planes_A": 2.365}, "cells": [{"contact_thickness": "4 planes", "contact_strains": [0.041, -0.0231], "area_A2": 93.68, "weight": 0.5, "values": {"electron_barrier_eV": 0.801, "hole_barrier_eV": 0.745, "work_function_of_slab_underside_eV": 4.642, "vacuum_level_change_on_adding_sheet_eV": -0.106, "rigid_work_of_separation_J_per_m2": 3.988, "spacing_between_outer_planes_A": 2.362}, "largest_force_eV_per_A": 0.035, "structure_from_learned_potential": {"cell_A": [[-8.326, 4.5, 0.0], [-4.163, -9.0, 0.0], [0.0, 0.0, 27.691]], "symbols": ["Sn", "Sn", "Se", "Se", "Sn", "Sn", "Se", "Se", "Sn", "Sn", "Se", "Se", "Sn", "Sn", "Se", "Se", "Sn", "Sn", "Se", "Se", "Nb", "Nb", "Nb", "Nb", "Nb", "Nb", "Nb", "Nb", "Nb", "Nb", "Nb", "Nb", "Nb", "Nb", "Nb", "Nb", "Nb", "Nb", "Nb", "Nb", "Nb", "Nb", "Nb", "Nb", "Nb", "Nb", "Nb", "Nb", "Nb", "Nb", "Nb", "Nb", "Nb", "Nb", "Nb", "Nb", "Nb", "Nb", "Nb", "Nb", "Nb", "Nb", "Nb", "Nb", "Nb", "Nb", "Nb", "Nb"], "positions_A": [[-16.077, -0.789, 16.105], [-13.411, 0.197, 19.088], [-15.741, -1.348, 18.646], [-14.636, 2.255, 15.79], [-16.067, 5.003, 16.434], [-14.358, 5.181, 18.918], [-15.912, 3.508, 20.318], [-12.996, 5.233, 15.66], [-12.794, -0.487, 16.282], [-9.741, 0.489, 20.691], [-11.556, -1.524, 20.2], [-9.671, 1.344, 18.048], [-11.413, 2.299, 16.343], [-10.006, 5.257, 18.733], [-12.208, 3.48, 18.616], [-9.6, 5.266, 15.908], [-6.76, 3.465, 16.23], [-5.452, 6.112, 18.772], [-7.248, 4.04, 18.666], [-5.736, 6.818, 15.943], [0.074, -0.022, 13.836], [-4.171, 2.256, 13.723], [-2.737, -0.37, 14.017], [-1.333, -3.005, 13.839], [-6.923, 1.831, 13.915], [-5.538, -0.773, 13.838], [-4.166, -3.33, 13.913], [-2.87, -5.906, 13.853], [-8.339, -1.128, 14.061], [-6.935, -3.772, 13.864], [-5.592, -6.381, 14.02], [-9.71, -4.064, 14.066], [-11.796, -3.0, 11.568], [-7.632, -5.25, 11.568], [-2.082, 1.125, 11.568], [-0.694, -1.5, 11.568], [-6.245, 3.375, 11.568], [-4.857, 0.75, 11.568], [-3.469, -1.875, 11.568], [-2.082, -4.5, 11.568], [-7.632, 0.375, 11.568], [-6.245, -2.25, 11.568], [-4.857, -4.875, 11.568], [-9.02, -2.625, 11.568], [-11.102, -1.5, 9.218], [-6.939, -3.75, 9.218], [-5.551, -6.375, 9.218], [-8.326, 4.5, 9.218], [-9.714, -4.125, 9.218], [-4.163, 2.25, 9.218], [-2.775, -0.375, 9.218], [-1.388, -3.0, 9.218], [-6.939, 1.875, 9.218], [-5.551, -0.75, 9.218], [-4.163, -3.375, 9.218], [-8.326, -1.125, 9.218], [-2.082, -4.5, 7.0], [-6.245, -2.25, 7.0], [-4.857, -4.875, 7.0], [-3.469, -7.5, 7.0], [-9.02, -2.625, 7.0], [-7.632, -5.25, 7.0], [-2.082, 1.125, 7.0], [-0.694, -1.5, 7.0], [-6.245, 3.375, 7.0], [-4.857, 0.75, 7.0], [-3.469, -1.875, 7.0], [-7.632, 0.375, 7.0]]}, "structure_after_dft": {"cell_A": [[-8.326, 4.5, 0.0], [-4.163, -9.0, 0.0], [0.0, 0.0, 27.691]], "symbols": ["Sn", "Sn", "Se", "Se", "Sn", "Sn", "Se", "Se", "Sn", "Sn", "Se", "Se", "Sn", "Sn", "Se", "Se", "Sn", "Sn", "Se", "Se", "Nb", "Nb", "Nb", "Nb", "Nb", "Nb", "Nb", "Nb", "Nb", "Nb", "Nb", "Nb", "Nb", "Nb", "Nb", "Nb", "Nb", "Nb", "Nb", "Nb", "Nb", "Nb", "Nb", "Nb", "Nb", "Nb", "Nb", "Nb", "Nb", "Nb", "Nb", "Nb", "Nb", "Nb", "Nb", "Nb", "Nb", "Nb", "Nb", "Nb", "Nb", "Nb", "Nb", "Nb", "Nb", "Nb", "Nb", "Nb"], "positions_A": [[-16.084, -0.77, 16.16], [-13.459, -0.068, 18.993], [-15.622, -1.764, 18.595], [-14.694, 2.275, 15.773], [-16.113, 5.058, 16.37], [-14.532, 5.109, 18.913], [-16.096, 3.455, 20.348], [-13.03, 5.269, 15.693], [-12.795, -0.459, 16.187], [-9.919, 0.5, 20.52], [-11.377, -1.638, 19.8], [-9.619, 1.656, 17.968], [-11.558, 2.311, 16.316], [-10.09, 4.804, 18.74], [-12.478, 3.31, 18.621], [-9.607, 5.229, 15.924], [-6.781, 3.516, 16.215], [-5.08, 6.064, 18.559], [-6.919, 4.01, 18.675], [-5.778, 6.826, 15.889], [0.063, -0.062, 13.847], [-4.152, 2.26, 13.737], [-2.752, -0.395, 13.99], [-1.362, -2.991, 13.829], [-6.914, 1.848, 13.889], [-5.56, -0.757, 13.812], [-4.167, -3.306, 13.858], [-2.875, -5.917, 13.808], [-8.364, -1.132, 13.99], [-6.918, -3.795, 13.85], [-5.596, -6.436, 13.996], [-9.692, -4.069, 14.041], [-11.796, -3.0, 11.58], [-7.632, -5.25, 11.58], [-2.082, 1.125, 11.58], [-0.694, -1.5, 11.58], [-6.245, 3.375, 11.58], [-4.857, 0.75, 11.58], [-3.469, -1.875, 11.58], [-2.082, -4.5, 11.58], [-7.632, 0.375, 11.58], [-6.245, -2.25, 11.58], [-4.857, -4.875, 11.58], [-9.02, -2.625, 11.58], [-11.102, -1.5, 9.266], [-6.939, -3.75, 9.266], [-5.551, -6.375, 9.266], [-8.326, 4.5, 9.266], [-9.714, -4.125, 9.266], [-4.163, 2.25, 9.266], [-2.775, -0.375, 9.266], [-1.388, -3.0, 9.266], [-6.939, 1.875, 9.266], [-5.551, -0.75, 9.266], [-4.163, -3.375, 9.266], [-8.326, -1.125, 9.266], [-2.082, -4.5, 7.063], [-6.245, -2.25, 7.063], [-4.857, -4.875, 7.063], [-3.469, -7.5, 7.063], [-9.02, -2.625, 7.063], [-7.632, -5.25, 7.063], [-2.082, 1.125, 7.063], [-0.694, -1.5, 7.063], [-6.245, 3.375, 7.063], [-4.857, 0.75, 7.063], [-3.469, -1.875, 7.063], [-7.632, 0.375, 7.063]]}}, {"contact_thickness": "5 planes", "contact_strains": [0.041, -0.0231], "area_A2": 93.68, "weight": 0.5, "values": {"electron_barrier_eV": 0.784, "hole_barrier_eV": 0.761, "work_function_of_slab_underside_eV": 4.603, "vacuum_level_change_on_adding_sheet_eV": -0.09, "rigid_work_of_separation_J_per_m2": 4.059, "spacing_between_outer_planes_A": 2.368}, "largest_force_eV_per_A": 0.029, "structure_from_learned_potential": {"cell_A": [[-8.326, 4.5, 0.0], [-4.163, -9.0, 0.0], [0.0, 0.0, 30.024]], "symbols": ["Sn", "Sn", "Se", "Se", "Sn", "Sn", "Se", "Se", "Sn", "Sn", "Se", "Se", "Sn", "Sn", "Se", "Se", "Sn", "Sn", "Se", "Se", "Nb", "Nb", "Nb", "Nb", "Nb", "Nb", "Nb", "Nb", "Nb", "Nb", "Nb", "Nb", "Nb", "Nb", "Nb", "Nb", "Nb", "Nb", "Nb", "Nb", "Nb", "Nb", "Nb", "Nb", "Nb", "Nb", "Nb", "Nb", "Nb", "Nb", "Nb", "Nb", "Nb", "Nb", "Nb", "Nb", "Nb", "Nb", "Nb", "Nb", "Nb", "Nb", "Nb", "Nb", "Nb", "Nb", "Nb", "Nb", "Nb", "Nb", "Nb", "Nb", "Nb", "Nb", "Nb", "Nb", "Nb", "Nb", "Nb", "Nb"], "positions_A": [[-16.086, -0.809, 18.42], [-13.381, 0.249, 21.383], [-15.782, -1.139, 21.002], [-14.611, 2.212, 18.129], [-16.011, 5.002, 18.769], [-14.309, 5.217, 21.248], [-15.846, 3.536, 22.646], [-12.981, 5.233, 17.972], [-12.754, -0.529, 18.598], [-9.67, 0.561, 23.024], [-11.53, -1.413, 22.618], [-9.628, 1.366, 20.371], [-11.411, 2.31, 18.685], [-9.911, 5.377, 21.018], [-12.124, 3.53, 20.872], [-9.612, 5.262, 18.207], [-6.758, 3.45, 18.546], [-5.391, 6.172, 21.112], [-7.258, 4.124, 20.966], [-5.739, 6.805, 18.252], [0.08, -0.031, 16.141], [-4.167, 2.249, 16.026], [-2.744, -0.382, 16.309], [-1.331, -3.005, 16.139], [-6.926, 1.828, 16.221], [-5.551, -0.781, 16.151], [-4.17, -3.327, 16.244], [-2.869, -5.907, 16.159], [-8.345, -1.128, 16.381], [-6.932, -3.773, 16.179], [-5.589, -6.386, 16.32], [-9.712, -4.075, 16.369], [-11.796, -3.0, 13.892], [-7.632, -5.25, 13.892], [-2.082, 1.125, 13.892], [-0.694, -1.5, 13.892], [-6.245, 3.375, 13.892], [-4.857, 0.75, 13.892], [-3.469, -1.875, 13.892], [-2.082, -4.5, 13.892], [-7.632, 0.375, 13.892], [-6.245, -2.25, 13.892], [-4.857, -4.875, 13.892], [-9.02, -2.625, 13.892], [-11.102, -1.5, 11.561], [-6.939, -3.75, 11.561], [-5.551, -6.375, 11.561], [-8.326, 4.5, 11.561], [-9.714, -4.125, 11.561], [-4.163, 2.25, 11.561], [-2.775, -0.375, 11.561], [-1.388, -3.0, 11.561], [-6.939, 1.875, 11.561], [-5.551, -0.75, 11.561], [-4.163, -3.375, 11.561], [-8.326, -1.125, 11.561], [-2.082, -4.5, 9.21], [-6.245, -2.25, 9.21], [-4.857, -4.875, 9.21], [-3.469, -7.5, 9.21], [-9.02, -2.625, 9.21], [-7.632, -5.25, 9.21], [-2.082, 1.125, 9.21], [-0.694, -1.5, 9.21], [-6.245, 3.375, 9.21], [-4.857, 0.75, 9.21], [-3.469, -1.875, 9.21], [-7.632, 0.375, 9.21], [-9.714, 1.5, 7.0], [-5.551, -0.75, 7.0], [-4.163, -3.375, 7.0], [-11.102, -1.5, 7.0], [-8.326, -1.125, 7.0], [-6.939, -3.75, 7.0], [-5.551, -6.375, 7.0], [-8.326, 4.5, 7.0], [-9.714, -4.125, 7.0], [-4.163, 2.25, 7.0], [-2.775, -0.375, 7.0], [-6.939, 1.875, 7.0]]}, "structure_after_dft": {"cell_A": [[-8.326, 4.5, 0.0], [-4.163, -9.0, 0.0], [0.0, 0.0, 30.024]], "symbols": ["Sn", "Sn", "Se", "Se", "Sn", "Sn", "Se", "Se", "Sn", "Sn", "Se", "Se", "Sn", "Sn", "Se", "Se", "Sn", "Sn", "Se", "Se", "Nb", "Nb", "Nb", "Nb", "Nb", "Nb", "Nb", "Nb", "Nb", "Nb", "Nb", "Nb", "Nb", "Nb", "Nb", "Nb", "Nb", "Nb", "Nb", "Nb", "Nb", "Nb", "Nb", "Nb", "Nb", "Nb", "Nb", "Nb", "Nb", "Nb", "Nb", "Nb", "Nb", "Nb", "Nb", "Nb", "Nb", "Nb", "Nb", "Nb", "Nb", "Nb", "Nb", "Nb", "Nb", "Nb", "Nb", "Nb", "Nb", "Nb", "Nb", "Nb", "Nb", "Nb", "Nb", "Nb", "Nb", "Nb", "Nb", "Nb"], "positions_A": [[-16.125, -0.718, 18.508], [-13.449, -0.119, 21.31], [-15.606, -1.812, 20.923], [-14.693, 2.268, 18.057], [-16.087, 5.036, 18.664], [-14.525, 5.052, 21.213], [-16.1, 3.334, 22.574], [-13.016, 5.268, 17.98], [-12.815, -0.449, 18.485], [-9.908, 0.401, 22.797], [-11.376, -1.718, 22.068], [-9.626, 1.577, 20.25], [-11.537, 2.303, 18.605], [-10.08, 4.792, 21.056], [-12.456, 3.282, 20.916], [-9.608, 5.236, 18.223], [-6.806, 3.495, 18.504], [-5.065, 5.969, 20.795], [-6.935, 3.952, 20.976], [-5.784, 6.839, 18.183], [0.054, -0.061, 16.147], [-4.149, 2.276, 16.037], [-2.75, -0.397, 16.291], [-1.361, -2.995, 16.134], [-6.911, 1.835, 16.191], [-5.557, -0.758, 16.099], [-4.174, -3.308, 16.157], [-2.882, -5.914, 16.107], [-8.359, -1.135, 16.286], [-6.932, -3.81, 16.14], [-5.598, -6.431, 16.296], [-9.706, -4.065, 16.343], [-11.796, -3.0, 13.88], [-7.632, -5.25, 13.88], [-2.082, 1.125, 13.88], [-0.694, -1.5, 13.88], [-6.245, 3.375, 13.88], [-4.857, 0.75, 13.88], [-3.469, -1.875, 13.88], [-2.082, -4.5, 13.88], [-7.632, 0.375, 13.88], [-6.245, -2.25, 13.88], [-4.857, -4.875, 13.88], [-9.02, -2.625, 13.88], [-11.102, -1.5, 11.604], [-6.939, -3.75, 11.604], [-5.551, -6.375, 11.604], [-8.326, 4.5, 11.604], [-9.714, -4.125, 11.604], [-4.163, 2.25, 11.604], [-2.775, -0.375, 11.604], [-1.388, -3.0, 11.604], [-6.939, 1.875, 11.604], [-5.551, -0.75, 11.604], [-4.163, -3.375, 11.604], [-8.326, -1.125, 11.604], [-2.082, -4.5, 9.275], [-6.245, -2.25, 9.275], [-4.857, -4.875, 9.275], [-3.469, -7.5, 9.275], [-9.02, -2.625, 9.275], [-7.632, -5.25, 9.275], [-2.082, 1.125, 9.275], [-0.694, -1.5, 9.275], [-6.245, 3.375, 9.275], [-4.857, 0.75, 9.275], [-3.469, -1.875, 9.275], [-7.632, 0.375, 9.275], [-9.714, 1.5, 7.085], [-5.551, -0.75, 7.085], [-4.163, -3.375, 7.085], [-11.102, -1.5, 7.085], [-8.326, -1.125, 7.085], [-6.939, -3.75, 7.085], [-5.551, -6.375, 7.085], [-8.326, 4.5, 7.085], [-9.714, -4.125, 7.085], [-4.163, 2.25, 7.085], [-2.775, -0.375, 7.085], [-6.939, 1.875, 7.085]]}}], "notes_on_the_results": {"notes": ["a bond in the sheet has changed by over 10%, so the barriers only say where the free sheet's edges would lie"]}, "run_times": ["starting structure from the learned potential PET-MAD, 2 runs (68 to 80 atoms): 94 to 118 s each on 16 vCPUs (AMD EPYC).", "r²SCAN+rVV10 relaxation in our DFT code, 2 runs (68 to 80 atoms): 672 to 2,118 s each on 16 vCPUs (Intel Xeon).", "r²SCAN+rVV10 single point in our DFT code, 2 runs (68 to 80 atoms): 87 to 191 s each on 60 vCPUs (AMD EPYC).", "r²SCAN+rVV10 single points on the whole and its two parts in our DFT code, 2 runs (68 to 80 atoms): 125 to 398 s each on 16 vCPUs (AMD EPYC, Intel Xeon)."]}